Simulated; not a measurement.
{"formula": "Ca3AuGe3", "space_group": "C2/m", "property": "Mössbauer parameters", "of": {"nucleus": "197Au"}, "method": {"name": "r²SCAN", "program": "dft", "known_error": "Those of linear gold(I) were 11 to 38% too small, and those of square-planar gold(III) up to 1.9 mm/s off, most of all where the measured one is near zero."}, "notes": ["Spin–orbit coupling is left out, which can move the gradients at and beside Au. In our tests it moved some heavy elements' by next to nothing, and Bi's in Bi₂Se₃ by over half.", "The line was fitted to shifts from −1.47 to +2.45 mm/s, so one outside that range may be further off."], "values": {"sites": {"Au": {"isomer_shift_mm_per_s": null, "quadrupole_splitting_mm_per_s": 3.21, "Vzz_1e21_V_per_m2": 30.2, "asymmetry": 0.13, "Vzz_axis": "at 90° to its shortest bond (to Ge)"}}}, "structure": {"cell": {"a": 10.723, "b": 4.492, "c": 14.444, "beta": 110.87}, "sites": [["Ca", "4i", 0.0501, 0, 0.3831], ["Ca", "4i", 0.0995, 0, 0.9225], ["Ca", "4i", 0.2464, 0, 0.2273], ["Au", "4i", 0.2404, 0, 0.6153], ["Ge", "4i", 0.3759, 0, 0.4592], ["Ge", "4i", 0.3912, 0, 0.9253], ["Ge", "4i", 0.4631, 0, 0.7738]], "relaxed_in": "r²SCAN", "starting_structure": "a calculated one from the Alexandria database"}, "ground_state": {"method": "r²SCAN", "program": "dft", "energy_above_hull_meV_per_atom": 0, "magnetic_order": "none"}, "notes_on_the_results": {"notes": ["The parameters are for atoms at rest. Velocities are for the γ ray of 77.3 keV. The splitting has the sign of eQVzz, for the ground level's tabulated quadrupole moment Q of +547 mb (Stone, IAEA, INDC(NDS)-0833, 2021).", "At Au the isomer shift comes out as +3.63 mm/s.", "By Löwdin's projections in the DFT code, Au's d orbitals hold 9.60 electrons, and dxy + dx²−y² − (dxz + dyz)/2 − dz² is −0.04, with z along the axis of Vzz. These counts move charge from anions to cations, so they compare only between sites with like neighbours, and to about 0.03 electron. A positive imbalance makes Vzz more positive, but uneven p orbitals, which aren't counted, often outweigh it.", "The isomer shift is against a source in Pt, from the density at the nucleus by a straight line that is fitted to the measured shifts of 12 sites. It misses those by nearly a fifth of their range, so the shift isn't given as a value."]}, "run_times": {"this_property": ["r²SCAN single point with electric field gradients (14 atoms, 720 k-points): 55 s on 16 vCPUs (Intel Xeon).", "r²SCAN single point with electric field gradients on a coarser k-mesh as a check (14 atoms, 288 k-points): 2.6 min on 4 vCPUs (Intel Xeon).", "r²SCAN single point (14 atoms, 288 k-points): 22 s on 16 vCPUs (AMD EPYC).", "Together these used 31 vCPU-minutes."]}}